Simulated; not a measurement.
{"formula": "Ca4RuZn", "space_group": "C2/c", "property": "Mössbauer parameters", "of": {"nucleus": "99Ru"}, "method": {"name": "r²SCAN", "program": "dft", "known_error": "In our tests its isomer shifts missed 11 measured ones by 0.06 mm/s on average, of a range of 1.9."}, "notes": ["The parameters are for atoms at rest. Velocities are for the γ ray of 89.4 keV. The coupling is eQVzz, for the excited level's tabulated quadrupole moment Q of +231 mb (Stone, IAEA, INDC(NDS)-0833, 2021).", "The isomer shift is against Ru metal, from the density at the nucleus by a straight line that is fitted to the measured shifts of 11 sites. Four of those are complex ions, which we calculated in salts of our own choice. We haven't compared this nucleus's calculated couplings with measured ones."], "structure": {"cell": {"a": 9.315, "b": 13.643, "c": 6.486, "beta": 121.6}, "sites": [["Ca", "8f", 0.1142, 0.1678, 0.0849], ["Ca", "8f", 0.2146, 0.4376, 0.2915], ["Ru", "4e", 0, 0.0013, 0.25], ["Zn", "4e", 0, 0.6371, 0.25]], "relaxed_in": "r²SCAN", "starting_structure": "a calculated one from the Alexandria database"}, "values": {"sites": {"Ru": {"isomer_shift_mm_per_s": -0.05, "quadrupole_coupling_mm_per_s": -0.77, "Vzz_1e21_V_per_m2": -10.0, "asymmetry": 0.13, "Vzz_axis": "along c"}}}, "ground_state": {"method": "r²SCAN", "program": "dft", "energy_above_hull_meV_per_atom": 88, "magnetic_order": "none"}, "notes_on_the_results": {"notes": ["By Löwdin's projections, Ru's d orbitals hold 7.82 electrons, and dxy + dx²−y² − (dxz + dyz)/2 − dz² is +0.11, with z along the axis of Vzz. These counts move charge from anions to cations, so they compare only between sites with like neighbours, and to about 0.03 electron. A positive imbalance makes Vzz more positive, but uneven p orbitals, which aren't counted, often outweigh it."]}, "run_times": {"this_property": ["r²SCAN single point with electric field gradients, 2 runs (12 atoms): 18 s (288 k-points) and 29 s (540 k-points) on 16 vCPUs (AMD EPYC).", "r²SCAN single point (12 atoms, 288 k-points): 23 s on 16 vCPUs (AMD EPYC).", "Together these used 19 vCPU-minutes."]}}